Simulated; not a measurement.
{"material": "amorphous Ga₀.₉Y₀.₁O₁.₂₉N₀.₁₄ on GaN", "family": "amorphous insulators on GaN and silicon carbide", "design": {"channel": "GaN", "host": "Ga", "guest": "Y", "share": 0.1, "nitrogen": 0.1}, "what": "one cell of amorphous Ga₀.₉Y₀.₁O₁.₂₉N₀.₁₄", "formula": "Ga44Y5N7O63", "method": "Quenched from the melt with the learned potential PET-MAD, which also gave the vibrations, and relaxed with its cell in r²SCAN (our DFT code). The gap with vibrations is from one snapshot, so its difference from the gap at rest is noisy. A gap is at Γ. It passes over one filled level for every 20 anions, and up to as many empty ones that are spread over fewer than ten atoms. The optical permittivity is from r²SCAN in VASP.", "check_against_measurements": {"summary": "Barriers for holes were compared with 18 photoemission values from three groups, mostly of simple oxides on GaN. A change of insulator within one group's values was 0.63 eV off, against 1.03 eV for predicting no change, but among the metal oxides alone it was hardly better than predicting no change. Barriers for electrons failed the same check (1.6 eV off, no better than no change), and oxynitrides, the interface's own dipole and the other properties are unchecked.", "properties": {"barrier for holes": {"bar": "missed, with an error in a change of 0.63 eV, where 0.5 was allowed and predicting no change gives 1.03", "least_change_taken_as_resolved": "0.65 eV"}}, "failed": {"barrier for electrons": "an error in a change of 1.63 eV, against a bar of 0.50 and 1.60 for predicting no change"}}, "known_limit": "Against 12 measured cases on GaN and SiC, ten of this method's conduction edges were within about 0.8 eV, as often high as low. MgO's was about 3 eV too low, and that of an oxide of Al and Ti 1.5 eV too high. So a change in the barrier for electrons between insulators was no better than predicting none.", "caveats": ["By our own rule, a cell is partly crystallised if its cations' strongest Bragg peak is over half a perfect crystal's. Glassy ones have 0.15 to 0.4 of it, and some lie between.", "The hybrid's gaps of these glasses can miss those of real films by about 2 eV either way. Silica's is 9.9 eV against a measured 8.9 (Afanas'ev and Stesmans, 2000), and MgO's barriers on GaN are 2.3 eV for holes and 0.1 for electrons, against a measured 1.2 and 2.8 (Supardan and colleagues, 2019)."], "quench_ps": 15.3, "partly_crystallised": false, "density_g_cm3": 5.1, "optical_permittivity_zz": 3.657, "gap_ev": {"r2scan": 2.634, "hse06": 3.701, "dielectric_dependent_pbe0": 4.653, "dielectric_dependent_pbe0_with_vibrations": 4.24}, "cations": {"Ga": {"anions_around": 4.25, "median_bond_angstrom": 1.884}, "Y": {"anions_around": 6.8, "median_bond_angstrom": 2.306}}, "largest_force_left_ev_angstrom": 0.048, "structure_from_learned_potential": {"lattice_angstrom": [[11.488, 0.0, 0.0], [0.0, 11.488, 0.0], [0.0, 0.0, 11.488]], "sites_fractional": [["Ga", 0.6991, 0.9797, 0.2846], ["N", 0.7688, 0.2874, 0.7119], ["Ga", 0.4365, 0.4861, 0.7158], ["O", 0.4306, 0.6532, 0.7705], ["O", 0.5102, 0.8468, 0.6139], ["O", 0.0212, 0.8453, 0.5151], ["O", 0.9724, 0.3307, 0.1259], ["Ga", 0.6471, 0.7144, 0.1969], ["O", 0.1497, 0.4494, 0.9661], ["Ga", 0.7816, 0.5957, 0.0183], ["O", 0.3294, 0.2551, 0.9993], ["Y", 0.9322, 0.4081, 0.6107], ["O", 0.8029, 0.2051, 0.9798], ["N", 0.2763, 0.6813, 0.0018], ["Ga", 0.2423, 0.0131, 0.2464], ["O", 0.9444, 0.5778, 0.994], ["O", 0.1312, 0.0262, 0.6711], ["O", 0.6984, 0.6562, 0.8804], ["O", 0.8688, 0.5008, 0.2608], ["O", 0.2684, 0.8068, 0.6041], ["O", 0.2035, 0.2085, 0.4789], ["O", 0.8729, 0.5644, 0.7282], ["O", 0.4932, 0.3544, 0.619], ["O", 0.378, 0.8535, 0.3923], ["O", 0.3169, 0.4438, 0.8198], ["Ga", 0.1364, 0.237, 0.6256], ["Ga", 0.1017, 0.0961, 0.832], ["O", 0.7113, 0.7009, 0.3398], ["Ga", 0.3912, 0.8004, 0.2473], ["Ga", 0.7136, 0.5669, 0.7453], ["Ga", 0.0552, 0.9508, 0.0397], ["Y", 0.3324, 0.8949, 0.9548], ["Ga", 0.2187, 0.3145, 0.8956], ["O", 0.4826, 0.6919, 0.184], ["Y", 0.1783, 0.7878, 0.4323], ["O", 0.4649, 0.0407, 0.0006], ["Ga", 0.4117, 0.7168, 0.6199], ["Ga", 0.9028, 0.335, 0.2756], ["O", 0.8375, 0.5426, 0.4957], ["O", 0.204, 0.2106, 0.7687], ["O", 0.9029, 0.9724, 0.0482], ["Ga", 0.829, 0.3195, 0.8667], ["Ga", 0.994, 0.9383, 0.6457], ["O", 0.1122, 0.608, 0.7839], ["Ga", 0.3977, 0.5983, 0.0849], ["O", 0.2538, 0.6928, 0.2677], ["N", 0.8662, 0.9306, 0.2971], ["O", 0.6061, 0.8765, 0.1873], ["Ga", 0.5956, 0.4302, 0.9706], ["O", 0.1315, 0.3984, 0.6227], ["Ga", 0.0441, 0.6966, 0.6536], ["O", 0.3815, 0.0489, 0.5419], ["O", 0.7779, 0.7937, 0.5387], ["O", 0.0523, 0.8087, 0.1171], ["Ga", 0.3584, 0.1738, 0.4412], ["Ga", 0.281, 0.9645, 0.6498], ["Ga", 0.2355, 0.5692, 0.883], ["Ga", 0.6063, 0.2928, 0.717], ["Ga", 0.4708, 0.1958, 0.9515], ["Ga", 0.1649, 0.6993, 0.1222], ["N", 0.3776, 0.5539, 0.5627], ["O", 0.099, 0.2051, 0.9602], ["Ga", 0.7008, 0.2312, 0.1081], ["Ga", 0.0888, 0.2162, 0.1174], ["Ga", 0.9583, 0.5652, 0.3906], ["O", 0.36, 0.9656, 0.7845], ["O", 0.7581, 0.4391, 0.9563], ["O", 0.881, 0.0196, 0.561], ["O", 0.625, 0.6048, 0.6217], ["O", 0.6089, 0.4968, 0.3986], ["O", 0.3038, 0.8975, 0.1525], ["O", 0.354, 0.1152, 0.2868], ["N", 0.6301, 0.9937, 0.4284], ["O", 0.674, 0.0812, 0.1578], ["O", 0.104, 0.5582, 0.1848], ["O", 0.3593, 0.4764, 0.179], ["O", 0.9668, 0.7174, 0.323], ["O", 0.5149, 0.8333, 0.9344], ["Y", 0.3891, 0.2866, 0.188], ["Ga", 0.8442, 0.1414, 0.6696], ["O", 0.4342, 0.3057, 0.3863], ["Ga", 0.213, 0.5112, 0.5449], ["Ga", 0.7055, 0.6372, 0.4871], ["Ga", 0.4815, 0.4352, 0.4761], ["O", 0.1923, 0.2899, 0.218], ["O", 0.1365, 0.9649, 0.3564], ["Ga", 0.4887, 0.9356, 0.4774], ["Ga", 0.9041, 0.8023, 0.1887], ["O", 0.9913, 0.813, 0.7419], ["O", 0.1057, 0.0571, 0.1578], ["O", 0.5267, 0.1815, 0.8031], ["O", 0.9956, 0.3921, 0.4037], ["O", 0.9782, 0.2228, 0.6103], ["O", 0.7874, 0.7369, 0.1041], ["O", 0.6992, 0.0401, 0.6814], ["O", 0.4985, 0.558, 0.9731], ["O", 0.9335, 0.0735, 0.8039], ["Ga", 0.8883, 0.8197, 0.4264], ["Ga", 0.0314, 0.4679, 0.0754], ["O", 0.992, 0.1927, 0.3107], ["O", 0.5882, 0.4452, 0.799], ["Ga", 0.2387, 0.5249, 0.2689], ["N", 0.5577, 0.2955, 0.0555], ["Ga", 0.9957, 0.0342, 0.3087], ["O", 0.6644, 0.552, 0.1345], ["Ga", 0.7282, 0.9509, 0.5515], ["Ga", 0.6015, 0.9672, 0.0528], ["Ga", 0.5401, 0.6879, 0.8842], ["Ga", 0.8325, 0.0507, 0.9322], ["N", 0.0884, 0.6172, 0.5154], ["O", 0.1529, 0.967, 0.9199], ["O", 0.9711, 0.3753, 0.8206], ["O", 0.7439, 0.3128, 0.2433], ["Ga", 0.1281, 0.3015, 0.3696], ["Y", 0.5526, 0.9832, 0.7827], ["O", 0.6901, 0.984, 0.9208], ["Ga", 0.7074, 0.478, 0.2731], ["Ga", 0.9826, 0.5324, 0.843], ["O", 0.2262, 0.4387, 0.3962]]}, "structure_after_r2scan": {"lattice_angstrom": [[11.346, -0.168, -0.033], [-0.168, 11.49, 0.072], [-0.033, 0.072, 11.538]], "sites_fractional": [["Ga", 0.6992, 0.9772, 0.2824], ["N", 0.7681, 0.2873, 0.714], ["Ga", 0.4368, 0.4873, 0.7145], ["O", 0.4299, 0.6554, 0.7707], ["O", 0.5103, 0.8498, 0.6122], ["O", 0.02, 0.8417, 0.5136], ["O", 0.9713, 0.3306, 0.1271], ["Ga", 0.6493, 0.7103, 0.1991], ["O", 0.1529, 0.4503, 0.9681], ["Ga", 0.7837, 0.5983, 0.0176], ["O", 0.3264, 0.2544, 0.0003], ["Y", 0.9329, 0.4096, 0.6132], ["O", 0.8023, 0.2077, 0.981], ["N", 0.2782, 0.6813, 0.0034], ["Ga", 0.2464, 0.0098, 0.2449], ["O", 0.9479, 0.5818, 0.9927], ["O", 0.1311, 0.0283, 0.6696], ["O", 0.7001, 0.6596, 0.8797], ["O", 0.8693, 0.4994, 0.2623], ["O", 0.2632, 0.8038, 0.6008], ["O", 0.2016, 0.2074, 0.4801], ["O", 0.8726, 0.5656, 0.7275], ["O", 0.4911, 0.3566, 0.6192], ["O", 0.3789, 0.8562, 0.3878], ["O", 0.3172, 0.4444, 0.82], ["Ga", 0.1355, 0.2353, 0.6262], ["Ga", 0.0989, 0.0969, 0.8333], ["O", 0.7169, 0.7073, 0.342], ["Ga", 0.4037, 0.8048, 0.2444], ["Ga", 0.7132, 0.57, 0.7464], ["Ga", 0.0564, 0.9532, 0.0413], ["Y", 0.328, 0.891, 0.9534], ["Ga", 0.2164, 0.3163, 0.8964], ["O", 0.4841, 0.6834, 0.1934], ["Y", 0.1771, 0.7857, 0.4246], ["O", 0.4628, 0.0384, 0.9972], ["Ga", 0.4101, 0.7185, 0.6195], ["Ga", 0.9024, 0.3335, 0.2762], ["O", 0.8369, 0.5404, 0.4957], ["O", 0.2025, 0.2126, 0.7709], ["O", 0.9035, 0.9752, 0.0518], ["Ga", 0.8285, 0.3226, 0.8671], ["Ga", 0.9942, 0.9355, 0.6414], ["O", 0.1186, 0.6114, 0.7817], ["Ga", 0.3988, 0.5988, 0.0859], ["O", 0.2572, 0.692, 0.2668], ["N", 0.8658, 0.9269, 0.2966], ["O", 0.5982, 0.8723, 0.1888], ["Ga", 0.5945, 0.431, 0.9714], ["O", 0.1337, 0.3969, 0.6235], ["Ga", 0.0539, 0.7006, 0.6492], ["O", 0.3806, 0.0489, 0.5411], ["O", 0.7752, 0.7919, 0.5414], ["O", 0.0554, 0.81, 0.1174], ["Ga", 0.3564, 0.1743, 0.4409], ["Ga", 0.2777, 0.9617, 0.6476], ["Ga", 0.2407, 0.5708, 0.8827], ["Ga", 0.6044, 0.2961, 0.7179], ["Ga", 0.4671, 0.1948, 0.9527], ["Ga", 0.1665, 0.6997, 0.1233], ["N", 0.3788, 0.5557, 0.5628], ["O", 0.0933, 0.2053, 0.9616], ["Ga", 0.6994, 0.2289, 0.1082], ["Ga", 0.0878, 0.2173, 0.1182], ["Ga", 0.9603, 0.5634, 0.3917], ["O", 0.3581, 0.957, 0.7816], ["O", 0.7585, 0.4423, 0.9549], ["O", 0.881, 0.0186, 0.5646], ["O", 0.6235, 0.6035, 0.6218], ["O", 0.6092, 0.4991, 0.3974], ["O", 0.3079, 0.8968, 0.1517], ["O", 0.3566, 0.1163, 0.288], ["N", 0.6327, 0.9946, 0.4257], ["O", 0.6761, 0.0761, 0.1534], ["O", 0.1031, 0.5567, 0.1846], ["O", 0.3583, 0.4745, 0.178], ["O", 0.9701, 0.7173, 0.3236], ["O", 0.5144, 0.8317, 0.9412], ["Y", 0.3896, 0.2879, 0.1881], ["Ga", 0.8413, 0.1407, 0.6722], ["O", 0.4338, 0.3083, 0.3873], ["Ga", 0.213, 0.511, 0.543], ["Ga", 0.7045, 0.6327, 0.4862], ["Ga", 0.4788, 0.4377, 0.4769], ["O", 0.1922, 0.2903, 0.2202], ["O", 0.1383, 0.9633, 0.3554], ["Ga", 0.4877, 0.9398, 0.4763], ["Ga", 0.9066, 0.8021, 0.1903], ["O", 0.9982, 0.8116, 0.7399], ["O", 0.109, 0.0579, 0.1588], ["O", 0.5234, 0.1831, 0.8046], ["O", 0.9942, 0.3887, 0.4053], ["O", 0.9749, 0.2244, 0.612], ["O", 0.7873, 0.7383, 0.1036], ["O", 0.6935, 0.0433, 0.6741], ["O", 0.4988, 0.5585, 0.9743], ["O", 0.9306, 0.0753, 0.8066], ["Ga", 0.883, 0.814, 0.4243], ["Ga", 0.0316, 0.4678, 0.0725], ["O", 0.9901, 0.19, 0.3088], ["O", 0.5865, 0.4463, 0.8001], ["Ga", 0.2398, 0.5245, 0.268], ["N", 0.5574, 0.2943, 0.0557], ["Ga", 0.9978, 0.0321, 0.3069], ["O", 0.6661, 0.5496, 0.1361], ["Ga", 0.7273, 0.9481, 0.5505], ["Ga", 0.5979, 0.9611, 0.0497], ["Ga", 0.5408, 0.69, 0.8851], ["Ga", 0.8326, 0.0546, 0.9369], ["N", 0.0887, 0.615, 0.5141], ["O", 0.1529, 0.9701, 0.9204], ["O", 0.9731, 0.3813, 0.8228], ["O", 0.7408, 0.3089, 0.2451], ["Ga", 0.1267, 0.3002, 0.3705], ["Y", 0.5507, 0.9881, 0.7827], ["O", 0.6894, 0.9842, 0.9194], ["Ga", 0.7071, 0.4719, 0.2732], ["Ga", 0.9841, 0.5392, 0.8415], ["O", 0.2268, 0.4394, 0.3966]]}, "run_times": ["r²SCAN and HSE06 on the channel's crystal in our DFT code (4 atoms): 11 s on 16 vCPUs (Intel Xeon).", "melt, quench and vibrations of the glass with PET-MAD, 6 runs (119 atoms): 2,063 to 3,114 s each on 4 vCPUs (AMD EPYC).", "r²SCAN relaxation of the glass in our DFT code, 6 runs (119 atoms): 244 to 648 s each on 16 vCPUs (Intel Xeon).", "levels of the glass in our DFT code, once with HSE06 and twice with dielectric-dependent PBE0, 6 runs (119 atoms): 579 to 1,473 s each on 16 vCPUs (Intel Xeon).", "melt and quench of the insulator on the channel with PET-MAD, 10 runs (303 atoms): 1,064 to 2,178 s each on 16 vCPUs (AMD EPYC).", "r²SCAN relaxation of the stack in our DFT code, 10 runs (393 atoms): 365 to 1,041 s each on 16 vCPUs (Intel Xeon)."]}